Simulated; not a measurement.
{"formula": "Sr2MgCu6Zn", "space_group": "C2/m", "property": "plasma frequency and Fermi velocity", "method": {"name": "r²SCAN", "program": "The DFT code and BoltzTraP2 26.3.1", "known_error": "In our tests on 28 metals, its plasma frequencies missed the measured ones by 13% in the median and were mostly too high, most of all in the magnets Fe and FeSn, at 1.7 and 2.6 times the measured."}, "notes": ["BoltzTraP2 interpolated the bands from 2120 irreducible k-points. The sums over the Fermi surface are at 300 K, without spin–orbit coupling. The plasma frequency is Drude's, unscreened. All electrons are taken to have one mean free path λ, which isn't calculated. Correlations that make electrons heavier are left out."], "values": {"plasma_frequency_eV": 4.09, "rms_fermi_velocity_1e5_m_per_s": 5.49, "resistivity_times_mean_free_path_1e-16_ohm_m2": 17.1, "lowest_plasma_frequency_eV": 3.55, "highest_plasma_frequency_eV": 4.85, "resistivity_times_mean_free_path_along_best_axis_1e-16_ohm_m2": 12.7, "resistivity_times_mean_free_path_along_worst_axis_1e-16_ohm_m2": 22.1}, "structure": {"cell": {"a": 12.535, "b": 4.962, "c": 8.663, "beta": 132.7}, "sites": [["Sr", "4i", 0.2405, 0, 0.7988], ["Mg", "2a", 0, 0, 0], ["Cu", "4i", 0.2491, 0, 0.4274], ["Cu", "8j", 0.0337, 0.2516, 0.2915], ["Zn", "2d", 0, 0.5, 0.5]], "relaxed_in": "r²SCAN", "starting_structure": "a calculated one from the Alexandria database"}, "ground_state": {"method": "r²SCAN", "program": "dft", "energy_above_hull_meV_per_atom": 85, "magnetic_order": "none"}, "notes_on_the_results": {"notes": ["The plasma frequency is 4.85 eV along b, 3.75 at 14° from c and 3.55 at 14° from the normal to the bc plane, with a root mean square of 4.09. On their own k-mesh, these sums have 0.42 states per eV and atom at the Fermi level.", "The resistivity times λ is 12.7 × 10⁻¹⁶ Ω m² along b, 19.5 at 11° from c and 22.1 at 11° from the normal to the bc plane, with a harmonic mean of 17.1."]}, "run_times": {"this_property": ["r²SCAN single point with band energies, 8 runs (10 atoms, 240 k-points): from 9 s (bands at 106 k-points) to 55 s (bands at 1,060 k-points) on 16 vCPUs, summing to 3.6 min.", "BoltzTraP2, band interpolation and Boltzmann transport, 4 runs (10 atoms, 5 bands): from 4 s (106 irreducible k-points) to 23 s (2,120 irreducible k-points) on 4 vCPUs (AMD EPYC), summing to 37 s.", "Together these used 61 vCPU-minutes."]}}